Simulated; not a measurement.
{"formula": "MgHg2Cd2Se5", "space_group": "I-4m2", "property": "Raman spectrum", "method": {"name": "harmonic modes at Γ, from force constants by displacements in r²SCAN+rVV10, and Born charges and Raman tensors by perturbation theory in r²SCAN, with Placzek's formula for a powder's areas at 532 nm and 300 K, off resonance", "program": "The DFT code, with our own scripts for the modes, their symmetries and their areas", "known_error": "In our tests on 40 insulators, half of 110 measured Raman lines were met within 1.4%, and nine in ten within 7%."}, "notes": ["Strongest means of largest area. Widths aren't calculated, and a narrow line may stand taller.", "Only a few kinds of bond are examined in naming a mode's motion, so it may also stretch others.", "The values leave out spin–orbit coupling.", "The remaining notes are on the crystal's structure and ground state.", "Without spin–orbit coupling, a narrow gap in r²SCAN+rVV10 of a compound of Sb, Te, Hg or Tl can be too wide as well as too narrow."], "caution": "Some of these results are doubtful; see the notes after them.", "structure": {"cell": {"a": 4.307, "c": 30.334}, "sites": [["Mg", "2a", 0, 0, 0], ["Hg", "4e", 0, 0, 0.1987], ["Cd", "4e", 0, 0, 0.403], ["Se", "2c", 0, 0.5, 0.25], ["Se", "4f", 0, 0.5, 0.0463], ["Se", "4f", 0, 0.5, 0.6473]], "relaxed_in": "r²SCAN+rVV10", "starting_structure": "a calculated one, made by putting other elements into a structure from the Materials Project or the Crystallography Open Database and relaxing it with the learned potential PET-OMat"}, "values": {"lines_allowed_by_symmetry": 18, "strongest_line_cm-1": null, "strongest_line_percent_of_area": null, "strongest_line_efficiency_1e-9_per_cm_per_sr": null, "total_efficiency_1e-9_per_cm_per_sr": null, "lines": [{"frequency_cm-1": 13, "symmetry": "E", "area_percent_of_strongest": null, "kinetic_energy_and_motion": "Hg 83%"}, {"frequency_cm-1": 25, "symmetry": "E", "area_percent_of_strongest": null, "kinetic_energy_and_motion": "Hg 41%, Cd 30%, Se 28%"}, {"frequency_cm-1": 35, "symmetry": "E", "area_percent_of_strongest": null, "kinetic_energy_and_motion": "Cd 64%, Se 34%"}, {"frequency_cm-1": 59, "symmetry": "E", "area_percent_of_strongest": null, "kinetic_energy_and_motion": "Se 64%, Mg 20%, Cd 16%"}, {"frequency_cm-1": 64, "symmetry": "A1", "area_percent_of_strongest": null, "kinetic_energy_and_motion": "Hg 40%, Cd 31%, Se 29%"}, {"frequency_cm-1": 70, "symmetry": "B2", "area_percent_of_strongest": null, "kinetic_energy_and_motion": "Hg 40%, Se 38%, Cd 17%"}, {"frequency_cm-1": 103, "symmetry": "A1", "area_percent_of_strongest": null, "kinetic_energy_and_motion": "Hg 53%, Cd 32%"}, {"frequency_cm-1": 136, "symmetry": "E", "area_percent_of_strongest": null, "kinetic_energy_and_motion": "Se 77%, Hg 20%"}, {"frequency_cm-1": 147, "symmetry": "B2", "area_percent_of_strongest": null, "kinetic_energy_and_motion": "Se 55%, Cd 41%; stretches Cd–Se"}, {"frequency_cm-1": 154, "symmetry": "B2", "area_percent_of_strongest": null, "kinetic_energy_and_motion": "Se 76%, Hg 20%"}, {"frequency_cm-1": 157, "symmetry": "E", "area_percent_of_strongest": null, "kinetic_energy_and_motion": "Se 81%"}, {"frequency_cm-1": 173, "symmetry": "A1", "area_percent_of_strongest": null, "kinetic_energy_and_motion": "Se 94%"}, {"frequency_cm-1": 175, "symmetry": "E", "area_percent_of_strongest": null, "kinetic_energy_and_motion": "Se 71%, Cd 29%; stretches Cd–Se"}, {"frequency_cm-1": 180, "symmetry": "E", "area_percent_of_strongest": null, "kinetic_energy_and_motion": "Se 69%, Cd 30%; stretches Cd–Se"}, {"frequency_cm-1": 180, "symmetry": "B2", "area_percent_of_strongest": null, "kinetic_energy_and_motion": "Se 79%, Cd 19%"}, {"frequency_cm-1": 195, "symmetry": "A1", "area_percent_of_strongest": null, "kinetic_energy_and_motion": "Se 62%, Cd 37%; stretches Cd–Se"}, {"frequency_cm-1": 278, "symmetry": "E", "area_percent_of_strongest": null, "kinetic_energy_and_motion": "Mg 76%, Se 24%; stretches Mg–Se"}, {"frequency_cm-1": 298, "symmetry": "B2", "area_percent_of_strongest": null, "kinetic_energy_and_motion": "Mg 85%; stretches Mg–Se"}], "optical_modes_by_where_symmetry_allows_them": {"Raman": "4A1", "Raman and infrared": "5B2 + 9E"}, "mean_electronic_permittivity": 7.87}, "ground_state": {"method": "r²SCAN+rVV10", "program": "dft", "energy_above_hull_meV_per_atom": 19, "magnetic_order": "none"}, "notes_on_the_results": {"notes": ["In r²SCAN+rVV10 the least direct gap is only 0.50 eV, under our limit of 0.7 eV, below which a response of third order depends strongly on the gap, and may not be converged. So the lines' areas are unsettled, and nothing that rests on them counts as a value.", "Its lines under 50 cm⁻¹ aren't counted among the strongest, in the shares or in the efficiencies. They lie close to the laser's own line, and their areas go nearly as the inverse square of an unsure frequency. As calculated, and in percent of the strongest line above 50 cm⁻¹, those areas are 88 at 13, 179 at 25 and 43 at 35 cm⁻¹.", "By the unsettled areas, the line of largest area above 50 cm⁻¹, at 59 cm⁻¹ and of symmetry E, has an efficiency of 859 × 10⁻⁹ per cm and steradian, and 22% of the area of all the transverse lines above 50 cm⁻¹. Together, they have 3831 × 10⁻⁹ per cm and steradian.", "The line at 64 cm⁻¹ is 89% as strong as the strongest, so a small error could make them change places.", "For the three strongest lines above 50 cm⁻¹ by the unsettled areas, the sites with at least 15% of the kinetic energy are: Se2 (63%), Mg (20%) and Cd (16%) in the E line at 59 cm⁻¹; Hg (40%), Cd (31%) and Se3 (21%) in the A1 line at 64 cm⁻¹; Se1 (41%), Se3 (35%) and Hg (20%) in the E line at 136 cm⁻¹. An element's sites are numbered in the structure's order.", "With a least direct gap of only 0.50 eV in r²SCAN+rVV10, the Raman strengths are rough, and in our test a gap of 1.2 eV gave ZnO the wrong strongest line. They grow fast as a gap narrows, so any error in the gap shows in them, and a laser of 2.33 eV that is near the real gap, or above it, gives other strengths, by resonance.", "The lowest frequency is too near zero to tell whether the crystal would distort, since for such a vibration a real one under 20 cm⁻¹ can't be told from an imaginary one.", "Polar modes are given at their transverse frequencies, with only the Raman area that is scattered within about 15 cm⁻¹ of those. Their longitudinal and oblique waves scatter at other frequencies, up to 313 cm⁻¹, and are left out of the lines, the total and the shares.", "Its harmonic spectrum, by frozen waves, leaves it unsettled whether any mode is imaginary."]}, "run_times": {"this_property": ["r²SCAN+rVV10 finite-difference Γ-point phonons with their ground state (10 atoms, 144 k-points): 73 s on 16 vCPUs (AMD EPYC).", "r²SCAN DFPT permittivity and Born charges with their ground state (10 atoms, 144 k-points, further k-points of its own for the field's response): 67 s on 16 vCPUs (AMD EPYC).", "r²SCAN DFPT Raman tensors and χ⁽²⁾ with their ground state (10 atoms, 49 k-points, 200-point k-mesh for the density and further k-points of its own for the field's response): 13 min on 16 vCPUs (AMD EPYC).", "Together these used 4.2 vCPU-hours."]}}